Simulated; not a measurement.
{"formula": "Ca2RhSi2", "space_group": "C2/m", "property": "Bader charges", "method": {"name": "r²SCAN, with Bader's analysis of the density", "program": "our DFT code", "known_error": "In our tests on over 100 crystals, our DFT code's and VASP's mean charges of an element differed by 0.01 e in the median, and by about 0.3 e at most, in perchlorates, where our DFT code's match a calculation with all the electrons."}, "notes": ["Sites are numbered by element in the order of the structure's list, and are given only where an element's atoms differ by 0.05 e or more.", "A Bader charge is not an oxidation state: in a salt it's usually smaller, and in an alloy it also counts how the atoms share the space.", "Our own script averages the atoms' charges, and gives any maximum of the density on a bond between two like atoms of a non-metal or metalloid to those atoms.", "Electrons between the atoms, as in an electride, count as an atom's unless the density has a maximum there."], "values": {"mean_charges_e": {"Ca": 1.34, "Rh": -1.26, "Si": -0.71}, "charges_of_unlike_sites_e": {"Si1": -0.12, "Si2": -1.31}, "mean_basin_volumes_Å3": {"Ca": 14.1, "Rh": 23.8, "Si": 25.3}}, "structure": {"cell": {"a": 10.837, "b": 4.269, "c": 10.256, "beta": 119.94}, "sites": [["Ca", "4i", 0.0072, 0, 0.1783], ["Ca", "4i", 0.187, 0, 0.6069], ["Rh", "4i", 0.273, 0, 0.1215], ["Si", "4i", 0.3464, 0, 0.9389], ["Si", "4i", 0.5001, 0, 0.6202]], "relaxed_in": "r²SCAN", "starting_structure": "a calculated one from the Open Quantum Materials Database"}, "ground_state": {"method": "r²SCAN", "program": "our DFT code", "energy_above_hull_meV_per_atom": 49, "magnetic_order": "none"}, "run_times": {"this_property": ["Our DFT code, r²SCAN single point with Bader charges (10 atoms, 480 k-points): 12 s on 16 vCPUs (AMD EPYC)."]}}